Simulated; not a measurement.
{"formula": "ErCu3Fe4O12", "space_group": "Im-3", "property": "band gap", "method": {"name": "HSE06, without phonons or spin–orbit coupling", "program": "our DFT code", "known_error": "In our tests on 44 magnetic insulators of 3d metals, HSE06 missed the measured gap, mostly an edge of absorption, by 0.7 eV on average, and was usually too wide."}, "notes": ["Whether the gap is direct is judged in the zone of the magnetic cell, which is twice as large as the crystal's primitive cell and folds its bands.", "Real 4f levels can lie within the gap, and absorb light below it.", "The remaining notes are on the crystal's structure and ground state.", "The measured crystal that matches it was made under high pressure, and may be only metastable at normal pressure.", "Er is calculated as trivalent, with its 4f electrons held in the core, so their moment and levels are left out. Its PAW file is pslibrary's, regenerated with an added f projector that was set by agreement with VASP.", "r²SCAN binds monovalent Cu in oxides too weakly against divalent Cu and the metal, by about 0.1 eV for each Cu atom in our test against measurement. So it makes Cu₂O unstable against CuO and Cu, though the real one is stable.", "r²SCAN+U can choose the wrong magnetic order, or give one to a crystal that really has none."], "structure": {"cell": {"a": 7.353}, "sites": [["Er", "2a", 0, 0, 0], ["Cu", "6b", 0, 0.5, 0.5], ["Fe", "8c", 0.25, 0.25, 0.25], ["O", "24g", 0, 0.1643, 0.3075]], "relaxed_in": "r²SCAN+U (U = 2.5 eV on Fe)", "starting_structure": "a measured one from the Crystallography Open Database"}, "values": {"band_gap_eV": 2.04, "gap_type": "direct", "least_direct_gap_eV": 2.04, "sizes_of_the_largest_moments_within_atomic_spheres_μB": {"Fe": 3.97}}, "ground_state": {"method": "r²SCAN+U", "program": "our DFT code", "energy_above_hull_meV_per_atom": 33, "band_gap_eV": 0.95, "magnetic_order_without_4f_moments": "antiferromagnetic"}, "run_times": {"this_property": ["Our DFT code, HSE06 single point with band energies (40 atoms, 3×3×3 k-mesh, bands at 4 k-points, spin-polarised): 5.6 min on 32 vCPUs (AMD EPYC)."]}}